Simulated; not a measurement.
{"formula": "TlUOBr4", "space_group": "C2/m", "property": "magnetic ground state among collinear orders", "method": {"name": "r²SCAN+rVV10", "program": "dft", "known_error": "On compounds of Ce, Yb and the actinides in our tests, it told rightly whether a magnet has a net moment or is an antiferromagnet in 29 of 41, and gave moments to 30 of 43 that have no magnetic order. Its competing phases and elements may have used any of our builds. Put on one zero, their energies agreed within 0.13 meV per atom in nine of ten, but about one magnetic run in fifty ended in another state."}, "notes": ["The moments are spins alone, and a site's is that within a sphere whose radius is about 0.4 of its atom's shortest bond.", "A label such as Br1 counts that element's sites, in the structure's order.", "The values with spin–orbit coupling rest on a further run, with no atom moved and the spins started along c. All the others leave it out. A small change in an actinide's spin doesn't show that the coupling matters little.", "A partly filled 5f shell has several states in r²SCAN, and a calculation can end in one that is up to 0.1 eV per atom above the lowest, with another gap and another ranking of the magnetic orders.", "The moments on uranium are the spins alone, without the orbital moment, which opposes the spin and is usually as large or larger. The real moments on uranium, and their order, may be quite different, or they may vanish.", "r²SCAN puts the filled 5f levels of uranium too high and the empty ones too low, so the real gap may be much wider than r²SCAN's, as it was by 1.5 to 2 eV in our tests of three dioxides.", "With spin–orbit coupling a gap in r²SCAN+rVV10 is usually too narrow, so it needn't be nearer the real one than the gap without."], "caution": "Some of these results are doubtful; see the notes after them.", "structure": {"cell": {"a": 13.406, "b": 4.106, "c": 7.941, "beta": 107.49}, "sites": [["Tl", "2a", 0, 0, 0], ["U", "2d", 0, 0.5, 0.5], ["O", "2c", 0, 0, 0.5], ["Br", "4i", 0.3514, 0, 0.1764], ["Br", "4i", 0.3539, 0, 0.6767]], "relaxed_in": "r²SCAN+rVV10", "starting_structure": "a calculated one, made by putting other elements into a structure from the Materials Project or the Crystallography Open Database and relaxing it with the learned potential PET-OMat"}, "values": {"magnetic_order": "antiferromagnetic", "kind_of_order_is_decided_in_this_method": true, "net_moment_μB_per_formula_unit": 0.0, "site_moments_μB": {"U": [0.94, -0.94], "Br1": [0.03, -0.03], "Br2": [0.03, -0.03]}, "with_spin_orbit": {"sizes_of_spin_moments_μB": {"U": 0.86}}, "without_it_on_the_same_k_points": {"sizes_of_spin_moments_μB": {"U": 0.94}}, "list_of_orders": [{"order": "the ground state's order (spins opposed in all of the U–U pairs at 4.11 Å, half at 7.01 Å and all at 7.94 Å)", "energy_meV_per_magnetic_atom": -8.0}, {"order": "spins opposed in all of the U–U pairs at 4.11 Å, half at 7.01 Å and none at 7.94 Å", "energy_meV_per_magnetic_atom": -7.8}, {"order": "spins opposed in none of the U–U pairs at 4.11 Å, none at 7.01 Å and all at 7.94 Å", "energy_meV_per_magnetic_atom": -0.3}, {"order": "spins opposed in none of the U–U pairs at 4.11 Å, all at 7.01 Å and all at 7.94 Å", "energy_meV_per_magnetic_atom": -0.1}, {"order": "parallel spins", "energy_meV_per_magnetic_atom": 0}]}, "ground_state": {"method": "r²SCAN+rVV10", "program": "dft", "energy_above_hull_meV_per_atom": 0}, "notes_on_the_results": {"notes": ["By their coarse meshes of k-points, the list's energies can be several meV off.", "Spins are opposed in all of the U–U pairs at 4.11 Å. The spins form alternating (1 1 −1) layers, 3.6 Å apart. The pairs that O bridges at over 140° are U–O–U at 4.11 Å (180°), all opposed.", "This is the lowest state found from 11 collinear starts. The list's distances and energies, per U, are from rougher runs with fewer k-points, on the structure relaxed from parallel spins. With the full k-points, and relaxed only where that promised a gain, this state lies 8.0 meV per U below parallel spins. Relaxing this order promised next to no gain, so its structure is the one to which the parallel start relaxed. The list leaves out further states, from −0.1 up."]}}